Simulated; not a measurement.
{"formula": "Rb3Bi2USe6", "space_group": "C2/m", "property": "relaxed structure and formation energy", "method": {"name": "r²SCAN+rVV10", "program": "dft", "known_error": "On compounds of Pa to Cm in our tests, with or without rVV10, it missed over 50 measured formation enthalpies by 0.07 to 0.08 eV per atom and 147 volumes by 2.2% on average. Its competing phases and elements may have used any of our builds. Put on one zero, their energies agreed within 0.13 meV per atom in nine of ten, but about one magnetic run in fifty ended in another state."}, "notes": ["A learned potential took the relaxation's first steps, and DFT finished it. No distortion of lower symmetry was looked for, except any that an order of spins or orbitals brings, so the crystal may be unstable against one.", "The values with spin–orbit coupling rest on a further run, with no atom moved and the spins started along c. All the others leave it out. With Pa to Cm we haven't tested the coupling's effect on the formation energy against measurement, and it can differ much between functionals and between programs.", "The hull is built from a list of measured and predicted phases of these elements, in the same method. Most of those were relaxed by a learned potential and then loosely by DFT, which in a few left the potential's cell as it was.", "In our tests the cohesive energies of Th to Cm missed by up to 1 eV per atom.", "Without spin–orbit coupling, which lowers free atoms of Tl, Pb, Bi and Po, the cohesive energy is too high.", "A label such as Rb1 counts that element's sites, in the structure's order.", "The formation energy is relative to bcc Rb, rhombohedral Bi, α-U and trigonal Se.", "Our list of phases has no other structure of this formula, so none was compared.", "A partly filled 5f shell has several states in r²SCAN, and a calculation can end in one that is up to 0.1 eV per atom above the lowest, with another gap and another ranking of the magnetic orders.", "The moments on uranium are the spins alone, without the orbital moment, which opposes the spin and is usually as large or larger. The real moments on uranium, and their order, may be quite different, or they may vanish.", "Uranium has no stable isotope, so this crystal is radioactive.", "Its gap is called direct or indirect in the zone of the magnetic cell, which is twice as large as the crystal's primitive cell and folds its bands. r²SCAN puts the filled 5f levels of uranium too high and the empty ones too low, so the real gap may be much wider than r²SCAN's.", "With spin–orbit coupling a gap in r²SCAN+rVV10 is usually too narrow, so it needn't be nearer the real one than the gap without.", "r²SCAN+rVV10 can choose the wrong magnetic order, or give one to a crystal that really has none."], "values": {"formation_energy_eV_per_atom": -1.155, "energy_above_hull_meV_per_atom": 9, "cohesive_energy_eV_per_atom": 3.64, "band_gap_eV": 0.34, "gap_is_direct": false, "least_direct_gap_eV": 0.35, "density_g_per_cm3": 6.01, "volume_Å3_per_atom": 31.92, "magnetic_order": "antiferromagnetic", "kind_of_order_is_decided_in_this_method": true, "net_moment_μB_per_formula_unit": 0.0, "formation_energy_with_spin_orbit_eV_per_atom": -1.098, "band_gap_with_spin_orbit_eV": 0.0, "dimensions_of_bonding": 3, "is_polar": false, "nearest_neighbours_Å": {"Bi–Se": 2.97, "U–Se": 2.97, "Rb–Se": 3.41}, "neighbours": {"Rb1": "6 Se at 3.42 Å [RbSe₆ octahedron, angles 78 to 102°]", "Rb2": "6 Se (2 at 3.41, 2 at 3.42 and 2 at 3.43 Å) [RbSe₆ octahedron, angles 78 to 102°]", "Bi": "6 Se at 2.97 Å [BiSe₆ octahedron, angles 86 to 93°]", "U": "6 Se at 2.97 Å [USe₆ octahedron, angles 87 to 93°]", "Se1": "1 U at 2.97 Å, 2 Bi at 2.97 Å and 3 Rb (1 at 3.42 and 2 at 3.43 Å)", "Se2": "1 U at 2.97 Å, 2 Bi at 2.97 Å and 3 Rb (1 at 3.41 and 2 at 3.42 Å)"}, "lowest_mixture_of_other_formulas": [{"formula": "RbBiSe2", "space_group": "R-3m", "share_of_atoms": 0.556, "formation_energy_eV_per_atom": -0.917, "structure_is_by_analogy": true}, {"formula": "Rb2U2Se5", "space_group": "Cmce", "share_of_atoms": 0.25, "formation_energy_eV_per_atom": -1.573, "structure_is_from": "Alexandria"}, {"formula": "Rb2USe3", "space_group": "C2/m", "share_of_atoms": 0.167, "formation_energy_eV_per_atom": -1.571, "structure_is_by_analogy": true}, {"formula": "Bi", "share_of_atoms": 0.028}], "energy_above_that_mixture_meV_per_atom": 9}, "structure": {"cell": {"a": 7.485, "b": 12.962, "c": 8.281, "beta": 107.52}, "sites": [["Rb", "2a", 0, 0, 0], ["Rb", "4g", 0, 0.332, 0], ["Bi", "4h", 0, 0.1665, 0.5], ["U", "2d", 0, 0.5, 0.5], ["Se", "4i", 0.2352, 0, 0.7043], ["Se", "8j", 0.2343, 0.3335, 0.7038]], "relaxed_in": "r²SCAN+rVV10", "before_relaxation": {"source": "a calculated one from the Alexandria database", "space_group": "C2/m", "cell": {"a": 7.602, "b": 13.164, "c": 8.345, "beta": 107.61}, "sites": [["Rb", "2a", 0, 0, 0], ["Rb", "4g", 0, 0.3297, 0], ["Bi", "4h", 0, 0.1662, 0.5], ["U", "2d", 0, 0.5, 0.5], ["Se", "4i", 0.2404, 0, 0.7005], ["Se", "8j", 0.2294, 0.3367, 0.6993]]}}, "notes_on_the_results": {"notes": ["Through its 6 Se, Bi shares edges with 3 Bi and 3 U. Through its 6 Se, U shares edges with 6 Bi. That count leaves out Rb.", "With spin–orbit coupling it has no gap, as the valence and conduction bands touch."]}, "run_times": {"relaxation_and_ground_state": ["The learned potential PET-OMat, first guess at the structure, which DFT may not use (12 atoms): 13 s on 4 vCPUs (AMD EPYC).", "r²SCAN+rVV10 single point (12 atoms, 3×3×3 k-mesh, spin-polarised): 2.2 min on 4 vCPUs (Intel Xeon).", "r²SCAN+rVV10 single point, 8 runs (spin-polarised): from 29 s (12 atoms, 60 k-points, light settings) to 2.2 min (24 atoms, 30 k-points, light settings) on 16 vCPUs (Intel Xeon), summing to 8.0 min.", "r²SCAN+rVV10 relaxation (12 atoms, 48 k-points, spin-polarised, 6 steps): 6.8 min on 16 vCPUs (Intel Xeon).", "r²SCAN+rVV10 relaxation (24 atoms, 24 k-points, spin-polarised, 4 steps): 20 min on 32 vCPUs (Intel Xeon).", "r²SCAN+rVV10 single point (12 atoms, 48 k-points, light settings): 17 s on 4 vCPUs (Intel Xeon).", "r²SCAN+rVV10 single point, 3 runs (24 atoms, spin-polarised): from 42 s (24 k-points, light settings) to 1.9 min (60 k-points) on 16 vCPUs (Intel Xeon), summing to 3.6 min.", "r²SCAN+rVV10 relaxation, with its SCF unconverged (24 atoms, 24 k-points, spin-polarised): 7.6 min on 16 vCPUs (Intel Xeon).", "r²SCAN+rVV10 single point with band energies, 3 runs (24 atoms, spin-polarised): from 49 s (18 k-points, bands at 13 k-points) to 4.6 min (60 k-points, bands at 118 k-points) on 16 vCPUs (Intel Xeon), summing to 7.3 min.", "r²SCAN+rVV10+SOC single point with band energies (24 atoms, 18 k-points, bands at 13 k-points): 79 s on 16 vCPUs (AMD EPYC).", "Together these used 20 vCPU-hours."]}}